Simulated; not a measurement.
{"formula": "CdV2O4", "space_group": "I4_1/a", "property": "a calculation that gave no result", "of": {"calculation": "magnetocrystalline anisotropy", "settings": {"functional": "r2SCAN", "self-consistent": false}}, "method": {"name": "magnetocrystalline anisotropy, for the crystal as relaxed in r²SCAN+U (U = 1 eV on V)", "program": "dft"}, "notes": ["The remaining notes are on the crystal's structure and ground state.", "In our tests on oxides, the gap in r²SCAN with a U missed measured ones by 0.5 eV on average, and was about as often too wide as too narrow.", "r²SCAN+U can choose the wrong magnetic order, or give one to a crystal that really has none.", "With a U, an order of the d orbitals can distort a crystal far more than it really does."], "structure": {"origin_choice": 2, "cell": {"a": 6.232, "c": 8.508}, "sites": [["Cd", "4a", 0, 0.25, 0.125], ["V", "8d", 0, 0, 0.5], ["O", "16f", 0.0096, 0.0369, 0.735]], "relaxed_in": "r²SCAN+U (U = 1 eV on V)", "starting_structure": "a measured one from the Crystallography Open Database"}, "ground_state": {"method": "r²SCAN+U", "program": "dft", "energy_above_hull_meV_per_atom": 0, "magnetic_order": "antiferromagnetic", "kind_of_order_is_decided_in_this_method": false}, "notes_on_the_results": {"notes": ["The anisotropy is not settled, since the spins' response to spin–orbit coupling comes out unstable. An unstable response may be the method's fault, or the calculated collinear order may be no minimum.", "The remaining notes are on the crystal's structure and ground state.", "The crystal's relaxation began in space group Fd-3m with 14 atoms in the primitive cell, and didn't keep that symmetry."]}, "run_times": {"this_calculation": ["r²SCAN single point with force-theorem magnetic anisotropy, stopped by an error, 3 runs (28 atoms, 30 k-points, spin-polarised): 1.7 to 2.9 min each on 16 vCPUs (AMD EPYC), summing to 6.9 min."]}}